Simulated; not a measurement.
{"formula": "CaLa2Sb2", "space_group": "P4/mbm", "property": "optical response and colour of a metal", "method": {"name": "r²SCAN+rVV10", "program": "dft", "known_error": "In our tests on 21 metals, its reflectance near 633 nm missed the measured one by 4 percentage points in the median, but by 19 to 28 in copper, TiN and AuAl₂, and in an earlier test by 38 in VN."}, "notes": ["The spectrum is that of independent particles, without local fields or spin–orbit coupling. The free electrons' damping isn't calculated, but taken as 0.1 eV. The transitions between bands are smeared by 0.1 eV, and their lifetimes, which would smooth peaks and dips, are left out.", "A reflectance is a flat surface's at normal incidence, and the colour is that of its mirror reflection in daylight. They and ε are means over polarisations. The film is free-standing and has that mean ε, and the sunlight is AM1.5G. The sphere is far smaller than the wavelength, and a value for a range is a mean over photon energy. The dip is the lowest clear local minimum from 390 to 750 nm, and its place is only rough.", "r²SCAN+rVV10 misplaces the f levels of La, so the transitions from or to them are unreliable.", "The lowest plasmon is taken as the first energy at which ε₁ rises through zero with an ε₂ under 2, or under 5 if that zero is sharp. The strongest peak of energy loss can lie far higher. Over 8 eV ε₁ often grazes zero, so the plasmon can be many eV wide, and another zero could have counted. Its energy hasn't been tested against measurement."], "values": {"unscreened_plasma_energy_of_free_electrons_eV": 1.52, "least_unscreened_plasma_energy_over_polarisations_eV": 1.28, "polarisation_of_plasmon_and_onset": "across c", "lowest_plasmon_eV": 13.12, "interband_onset_eV": null, "reflectance_percent": {"450 nm": 41, "550 nm": 36, "633 nm": 37, "650 nm": 36}, "permittivity_at_633_nm": {"ε1": 8.6, "ε2": 10}, "dip_in_reflectance": {"wavelength_nm": 670, "reflectance_percent": 36}, "interband_ε2": {"0.5 eV": 14, "0.75 eV": 15, "1 eV": 15, "1.25 eV": 13, "1.5 eV": 12, "2 eV": 11, "3 eV": 12, "5 eV": 8.8}, "colour_CIELAB": {"L*": 67, "a*": 3, "b*": -4, "C*": 5}, "sunlight_absorbed_by_an_opaque_piece_percent": 60, "daylight_through_a_10_nm_film_percent": 38, "width_of_hyperbolic_range_eV": 0.0, "absorption_of_a_small_sphere_in_water_um2_per_um3": {"400 to 700 nm": 12, "700 to 1350 nm": 6.0}, "mean_interband_ε2_from_800_to_2500_nm": 14}, "structure": {"cell": {"a": 8.539, "c": 4.414}, "sites": [["Ca", "2a", 0, 0, 0], ["La", "4h", 0.1521, 0.6521, 0.5], ["Sb", "4g", 0.3471, 0.8471, 0]], "relaxed_in": "r²SCAN+rVV10", "starting_structure": "a calculated one from the Alexandria database"}, "ground_state": {"method": "r²SCAN+rVV10", "program": "dft", "energy_above_hull_meV_per_atom": 0, "magnetic_order": "none"}, "notes_on_the_results": {"notes": ["The free electrons' plasma energy is 1.52 eV (1.6 across c and 1.3 along c). The plasmon is given for light polarised across c, where the crystal conducts best. That polarisation's ε₁ first rises through zero at 0.35 eV, but with an ε₂ of 23 that is too damped to count as a plasmon. The lowest zero that is sharp, or has little loss, is the plasmon at 13.12 eV.", "Up to 8 eV, the mean ε₂ of the transitions between bands has local peaks of 17 at 0.9 eV and 13 at 3.4 eV. For light polarised across c, the ε₂ of the transitions between bands is already over 1 at 0.3 eV, the lowest energy that is looked at, so no onset is given. A clear window, in which it stays under 1 just above the plasmon, is looked for only where the plasmon lies under 5 eV.", "At 633 nm, depending on the polarisation, it reflects 36% across c and 40% along c, a contrast of 4 points.", "The absorption of a small sphere of it in water has no strong, clear peak between 0.5 and 5 eV, but rises to 53 μm² per μm³ by 5 eV. The sphere's plasmon needs ε₁ near −3.5 and a small ε₂.", "From 3.88 eV to 4.24 eV, ε₁ is negative for one polarisation and positive for another, and that is the widest of several such stretches. But to count as hyperbolic it has to be larger in size than ε₂ in both, and no such range is 0.05 eV wide. Within that stretch it comes nearest at 4.17 eV, where ε is −0.35 + 8.6i across c and 0.35 + 9.2i along c."]}, "run_times": {"this_property": ["r²SCAN+rVV10 single point with independent-particle optics (10 atoms, 180 k-points, 45-point k-mesh for the optics, 209 bands, k·p interpolation between the k-points): 1.8 min on 4 vCPUs (AMD EPYC)."]}}